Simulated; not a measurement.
{"formula": "BaMg2CrN4", "space_group": "Pmn2_1", "property": "refractive index and optical absorption", "method": {"name": "r²SCAN by independent particles, moved to HSE06's gap, without excitons, local fields, phonons or spin–orbit coupling", "program": "dft", "known_error": "In our tests on 54 crystals with direct gaps over 1.2 eV, it missed the refractive index measured below the gap by 3% on average, while Abbe numbers were about a quarter too high, and absorption near the edge was often only half the measured."}, "notes": ["The onsets share the error of HSE06's gap. In our tests on eight compounds of Cr, Fe, Co or Ni without moments, HSE06's gap was always wider than the measured one, by 0.5 to 2.3 eV, about as much as it lay above plain r²SCAN's.", "Coordinates of k are in the reciprocal axes of the conventional cell.", "The remaining notes are on the crystal's structure and ground state.", "The gap in r²SCAN is typically 20 to 30% too narrow, by our tests."], "structure": {"cell": {"a": 7.385, "b": 5.556, "c": 5.558}, "sites": [["Ba", "2a", 0, 0.1604, 0], ["Mg", "4b", 0.241, 0.3357, 0.4945], ["Cr", "2a", 0, 0.7916, 0.4911], ["N", "2a", 0, 0.1101, 0.5072], ["N", "2a", 0, 0.7151, 0.1853], ["N", "4b", 0.1855, 0.6714, 0.6355]], "relaxed_in": "r²SCAN", "starting_structure": "a calculated one from the Alexandria database"}, "values": {"refractive_index_at_long_wavelengths": 2.48, "electronic_permittivity": 6.13, "refractive_index_at_589_nm": 2.7, "refractive_index_at_589_nm_by_polarisation": {"along a": 2.72, "along b": 2.67, "along c": 2.7}, "birefringence_at_long_wavelengths": 0.037, "birefringence_at_589_nm": 0.048, "abbe_number": null, "onset_of_direct_absorption_at_1_per_μm_eV": 2.76, "onset_above_band_gap_eV": 0.16, "onset_of_direct_absorption_at_10_per_μm_eV": 2.96, "direct_absorption_at_589_nm_per_μm": 0, "efficiency_of_an_ideal_solar_cell_0.5_μm_thick_by_direct_absorption_percent": 7.3}, "ground_state": {"method": "r²SCAN", "program": "dft", "energy_above_hull_meV_per_atom": 74, "magnetic_order": "none"}, "notes_on_the_results": {"notes": ["Every transition is moved up by 0.86 eV, which makes the least direct gap 2.64 eV, as in HSE06. The band gap in HSE06 is 2.60 eV, and without phonons nothing is absorbed between the two.", "The transition across r²SCAN's least direct gap, at the zone-boundary point k = (0, 0.5, 0), is forbidden or nearly so: its Kane energy 2|p|²/m is under 0.01 eV. The first transition at that point whose mean Kane energy is 1 eV or more lies 2.14 eV higher.", "Some polarisation reaches 1 per μm at 2.74 eV, and at 2.86 eV all of them do, a spread of 0.12 eV. By axis, it is first reached at 2.86 eV along a, 2.78 eV along b and 2.74 eV along c.", "Up to 10 eV, the mean ε₂, smoothed by 0.1 eV, has peaks of 6.5 at 3.3 eV and 8.4 at 6.3 eV.", "The mean index rises by 0.2594 from 656 to 486 nm, for an Abbe number of 6.6, which doesn't count, since the crystal absorbs at or near those wavelengths.", "Sunlight (AM1.5G) offers 5.1 mA/cm² above the band gap of 2.60 eV, of which a film 500 nm thick on a mirror, with no reflection at its front, absorbs 3.5. With only the radiative loss of a perfect absorber with that gap, a film's efficiency would be 7.3%."]}, "run_times": {"this_property": ["HSE06 single point with band energies (16 atoms, 54 k-points, bands at 7 k-points): 24 s on 16 vCPUs (AMD EPYC).", "r²SCAN single point with independent-particle optics (16 atoms, 72 k-points, 36-point k-mesh for the optics, 133 bands, k·p interpolation between the k-points): 49 s on 4 vCPUs (AMD EPYC).", "r²SCAN single point with independent-particle optics (16 atoms, 72 k-points, 1 k-point for the optics, 44 empty bands): 30 s on 4 vCPUs (AMD EPYC).", "Together these used 12 vCPU-minutes."]}}